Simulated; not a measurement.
{"formula": "NaNiF3", "space_group": "Pnma", "property": "surface energy and band edges", "of": {"face": "(0 1 0)", "terminations": ["NaF, with F at 1.49 Å beneath it as cut", "F, with Ni at 0.43 Å beneath it as cut"]}, "method": {"name": "r²SCAN+U (U = 2.4 eV on Ni) on a slab, with HSE06 for the band edges that are marked so", "program": "dft", "known_error": "Magnets with a gap are untested, and on ten faces of other crystals ionisation energies were on average 0.8 eV too low in r²SCAN and 0.4 eV off in HSE06, and up to 1.7 and 1.1 too low. No slab in those tests had a U."}, "notes": ["The slab was started in the crystal's magnetic order, and no other was tried at the face.", "The band edges are the crystal's own, and leave out the face's states in the gap, which either side may hold.", "The moments are sizes, for each element's outermost atoms, however deep those lie. Each is within a sphere whose radius is about 0.4 of its atom's shortest bond, so a change in that bond at the face changes the value by that alone.", "The cut breaks 20.3 Na–F (2.28 to 2.71 Å) and 6.8 Ni–F (2.01 Å) bonds per nm², for the two new faces together.", "The slab's two sides differ, so its energy and stress are their means, and any pair of numbers is in the order of the terminations.", "With a U, the d or f electrons at a face may have several states, and no other was sought.", "The slab is bare and stoichiometric. A learned potential (PET-OMat) chose its cut and starting positions, from which r²SCAN+U relaxed it, with its middle held. A reconstruction may have been missed.", "The remaining notes are on the crystal's structure and ground state.", "In our tests on five chlorides and bromides, the gap in r²SCAN with a U was up to 1.5 eV too narrow. We have tested no fluoride, whose gap may be several eV too narrow.", "r²SCAN+U can choose the wrong magnetic order, or give one to a crystal that really has none."], "caution": "Some of these results are doubtful; see the notes after them.", "values": {"mean_surface_energy_J_per_m2": 0.67, "ionisation_energy_eV": [6.61, 7.31], "electron_affinity_eV": [1.49, 2.19], "ionisation_energy_hse06_eV": [7.26, 7.87], "electron_affinity_hse06_eV": [0.99, 1.6], "empty_surface_states_below_conduction_bottom_eV": 0.75, "mean_tensile_surface_stress_averaged_over_directions_N_per_m": 0.3, "outer_atoms_move_out_from_slab_middle_A": [{"Na": -0.22, "F": -0.01}, {"F": -0.04}], "moment_within_spheres_of_topmost_atoms_μB": [{"Ni": 1.73}, {"Ni": 1.71}], "their_moment_within_spheres_in_the_crystal_μB": [{"Ni": 1.74}, {"Ni": 1.74}]}, "structure": {"cell": {"a": 5.539, "b": 7.652, "c": 5.325}, "sites": [["Na", "4c", 0.0622, 0.25, 0.4819], ["Ni", "4a", 0, 0, 0], ["F", "4c", 0.4633, 0.25, 0.6073], ["F", "8d", 0.1997, 0.5557, 0.6954]], "relaxed_in": "r²SCAN+U (U = 2.4 eV on Ni)", "starting_structure": "a measured one from the Crystallography Open Database", "slab": {"atoms": 60, "thickness_A": 23.0, "surface_cell": {"a": 5.33, "b": 5.54, "gamma": 90.0}}}, "ground_state": {"method": "r²SCAN+U", "program": "dft", "energy_above_hull_meV_per_atom": 0, "magnetic_order": "antiferromagnetic"}, "notes_on_the_results": {"notes": ["The crystal itself has a stress across the face that comes to 0.4 N/m, so the surface stress may be off by about as much."]}, "run_times": {"this_property": ["The learned potential PET-OMat, first guess at the structure, which DFT may not use (20 atoms): 8 s on 4 vCPUs (Intel Xeon).", "The learned potential PET-OMat, screening and relaxations of candidate slabs, 4 runs: from 54 s (at most 96 atoms, 1 face) to 5.4 min (at most 200 atoms, 2 faces) on 16 vCPUs, summing to 11 min.", "r²SCAN+U single point, 13 runs (spin-polarised): from 12 s (40 atoms, 9 k-points, cell with vacuum) to 2.3 min (60 atoms, 16 k-points, cell with vacuum) on 16 vCPUs, summing to 9.2 min.", "r²SCAN+U relaxation in a fixed cell, 6 runs (spin-polarised, cell with vacuum): from 24 s (40 atoms, 9 k-points, 6 steps) to 2.3 min (60 atoms, 9 k-points, 5 steps) on 16 vCPUs, summing to 8.2 min.", "r²SCAN+U single point with band energies, 3 runs (60 atoms, spin-polarised, cell with vacuum): from 72 s (12 k-points, bands at 29 k-points) to 4.5 min (16 k-points, bands at 38 k-points) on 16 vCPUs, summing to 7.6 min.", "r²SCAN+U single point with band energies, 2 runs (20 atoms, bands at 1 k-point, spin-polarised): 33 s (24 k-points) and 40 s (32 k-points) on 4 vCPUs (Intel Xeon).", "HSE06 single point with band energies (20 atoms, 24 k-points, bands at 2 k-points, spin-polarised): 61 s on 16 vCPUs (Intel Xeon).", "HSE06 single point, 3 runs (40 atoms, spin-polarised, cell with vacuum): from 71 s to 3.9 min (both of those: 6 k-points) on 16 vCPUs, summing to 6.6 min.", "Together these used 12 vCPU-hours.", "These runs were for 3 cuts of its faces together."]}}